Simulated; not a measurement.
{"formula": "Rb8I4Br3Cl", "space_group": "R-3m", "property": "spin–orbit splittings at the band edges", "method": {"name": "r²SCAN with spin–orbit coupling", "program": "dft", "known_error": "In our tests on 11 semiconductors with no atom heavier than tellurium, r²SCAN's split-off energies were typically 5% under the measured ones (in Carrier and Wei, arXiv:cond-mat/0403409), while its gaps are usually too narrow, and its spin splittings have had only one test against measurement (Sakano et al., arXiv:1205.3005)."}, "notes": ["The bands, and so the gap, were made self-consistent with spin–orbit coupling, with no atom moved.", "The crystal has an inversion, which with time reversal keeps every level twofold, so no band's spins are split.", "The remaining notes are on the crystal's structure and ground state.", "The gap of a halide in r²SCAN+rVV10 is typically 25 to 35% too narrow, by our tests.", "With spin–orbit coupling a gap in r²SCAN+rVV10 is usually too narrow, so it needn't be nearer the real one than the gap without."], "values": {"r²SCAN_gap_without_the_coupling_eV": 4.42, "r²SCAN_gap_with_the_coupling_eV": 4.12, "valence_top_at": "Γ", "conduction_bottom_at": "Γ", "valence_spin_splitting_meV": 0, "valence_spin_splitting_coefficient_α_eV_Å": 0, "conduction_spin_splitting_meV": 0, "conduction_spin_splitting_coefficient_α_eV_Å": 0}, "structure": {"cell": {"a": 9.938, "c": 24.418}, "sites": [["Rb", "6c", 0, 0, 0.2439], ["Rb", "18h", 0.1639, 0.8361, 0.5761], ["I", "3a", 0, 0, 0], ["I", "9e", 0.5, 0, 0], ["Br", "9d", 0.5, 0, 0.5], ["Cl", "3b", 0, 0, 0.5]], "relaxed_in": "r²SCAN+rVV10", "starting_structure": "a calculated one from the Alexandria database"}, "ground_state": {"method": "r²SCAN+rVV10", "program": "dft", "energy_above_hull_meV_per_atom": 10, "magnetic_order": "none"}, "notes_on_the_results": {"notes": ["Without the coupling, neither edge is a threefold level that lies clear of the other bands, so no split-off energy is given."]}, "run_times": {"this_property": ["r²SCAN single point, 2 runs (16 atoms): 12 s (16 k-points) and 27 s (4×4×4 k-mesh) on 4 vCPUs (Intel Xeon).", "r²SCAN single point with band energies (16 atoms, 16 k-points, bands at 26 k-points): 6 s on 16 vCPUs (AMD EPYC).", "r²SCAN single point with band energies (16 atoms, 16 k-points, bands at 3 k-points): 13 s on 4 vCPUs (Intel Xeon).", "r²SCAN+SOC single point with band energies (16 atoms, 16 k-points, with a search for the band edges over many further k-points): 13 s on 16 vCPUs (AMD EPYC).", "Together these used 8.5 vCPU-minutes."]}}